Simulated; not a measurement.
{"film": "amorphous In–Ga–Zn oxide (In:Ga:Zn = 10:1:1)", "defect": "one added H", "method": "Plane-wave PAW DFT in VASP 6.6.1, with the potentials In_d, Ga_d_GW, Zn, O and H, at 450 eV, in a periodic amorphous cell of about 72 metal atoms, made self-consistent at the one k-point (¼, ¼, ¼). Each run begins with a rough one in PBEsol, which in a charged cell gives a BRMIX warning, as it starts from neutral atoms. Every run is a single point at a structure that r²SCAN relaxed in our DFT code, in a cell that a learned potential had quenched. A defect's structure is a minimum from a search about one site. It needn't be the lowest there, nor its charge the stable one. The cell has one defect for about 100 O, and a uniform background cancels any charge. Its O are matched to the perfect film's by the least movement, which also names any vacant site, and a distance from the defect is from the nearest of that site and its H. r²SCAN and LAK are meta-GGAs, and HSE06 is a screened hybrid. A shift is a core electron's binding energy, as XPS sees it, less its element's mean in the perfect cell. An initial-state shift has no hole, and is that of the depth of r²SCAN's 1s level, for the metals too. A shift with the hole comes from the cost in total energy of taking an electron from one atom's O 1s, In 3d, Ga 2p or Zn 2p shell and out of the cell, while the valence electrons relax, without spin, and the atoms and the other core electrons are held. That cost less the 1s level's depth is set against its mean over eight O, or two atoms of that metal, drawn at random from the perfect cell, and the difference is added to the initial-state shift. A defect's cell is aligned with the perfect one on the levels of the half of the atoms that lie furthest from the defect. The atoms described are any hydroxyl's O, the nearest metal to any H on metal and, where electrons are trapped, the nearby metal or pair of metals whose spheres gain most s electrons in r²SCAN. Beside an H, those must also match the metals that hold the electrons in our DFT code. If that leaves no O or no metal, the most changed one is added, which is that within 4 Å whose 1s level the defect moves most, up or down. In, Ga and Zn count as bonded to O within 2.65, 2.35 and 2.5 Å, and to H within 2.45, 2.2 and 2.25, and H to O within 1.3.", "film's_making": "The film is modelled by 7 cubic, periodic and stoichiometric cells of 177 atoms, with no surface and no hydrogen of their own. A learned potential cooled each from a melt, at 30 K/ps from 1,900 to 700 K, at no pressure. Most compositions were cooled more slowly, but those like this one then tend to crystallise. 1 more of this film's cells was dropped for beginning to crystallise. r²SCAN relaxed the cells to zero pressure, though a cube keeps a shear stress of about 1 GPa, and aged them: it put a vacancy (neutral, and +2) or a proton at each O, or a hydride beside each metal atom, relaxed, undid that and relaxed again, and kept any form that was over 0.04 eV lower with no O–O or metal–metal bond. A wider search can still find lower ones. A sputtered or ALD film isn't made so, and its structure may differ.", "known_errors": "An initial-state shift can have the wrong sign beside a defect: in our first 450 or so defects, r²SCAN's hole added 0.4 to 1.0 eV at a hydroxyl, and took 0.3 to 1.0 eV from a metal with trapped electrons, 0.2 ± 0.1 from a hydride's metal and 0.1 ± 0.2 from an O beside a vacancy. Beside a charged defect that was alone, with no free carriers, the shifts would be roughly 0.2 eV higher for each positive charge and lower for each negative one, which can be 100% of them, and that isn't added. The few drawn atoms leave the zero of the shifts with a hole unsure by about 0.04 eV, or 8% of a shift of 0.5 eV. In five defects' cells, a cutoff of 600 eV or four k-points moved r²SCAN's shifts by at most 0.01 eV, or 2% of their mean size. Between gases, such shifts were within about 5% of those of PySCF with all electrons, though each metal had only two or three gases. No larger cell was tried, and no second code has repeated a film.", "lab_check": "Against hydroxyls' measured O 1s shifts in eight crystalline hydroxides and oxyhydroxides, r²SCAN's were 14% (0.16 eV) off on average, mostly too small, which passes our bar of 25%. LAK's and HSE06's were 12% off. In amorphous InGaZnO₄, ZnGa₂O₄ and ZnAl₂O₄, seven separations of O 1s from a metal's line, less the same in that metal's own oxide, were 92% (0.23 eV) off in r²SCAN, which misses that bar, though the sources themselves scatter by 0.1 to 0.3 eV. The shifts of metal–metal bonds in GaSe and InSe had the right sign and were 33% too small, but are too few for a test. No shift at a vacancy or a hydride was checked.", "series": "XPS shifts: added H atoms in amorphous In–Ga–Zn oxide (In:Ga:Zn = 10:1:1)", "cell": {"name": "cell 6, site 125", "atoms_with_no_defect": "In60 Ga6 Zn6 O105", "side_Å": 13.31, "film's_density_g/cm³": 6.57}, "charge": "+1", "hydrogen_is": "a hydroxyl", "atoms_within_4_Å_of_the_defect_or_described_below,_by_their_numbers_in_this_cell,_xyz_in_Å": "H 177: 0.00 0.00 0.00; O 169: 0.08 0.91 0.40; O 89: 0.24 -1.53 -0.85; Ga 63: -1.34 1.18 1.57; O 136: 1.49 -1.23 1.66; In 15: 2.23 -1.24 -0.39; O 166: -1.71 0.78 -1.79; In 20: -0.69 2.46 -1.02; In 37: -0.65 -0.90 -2.68; O 82: -2.83 -0.03 1.10; Zn 71: -1.01 -3.02 -0.63; In 24: 2.34 0.47 2.43; O 102: 0.88 0.38 -3.37; O 155: -2.23 2.67 0.51; O 171: 3.49 0.20 0.46; O 163: -2.22 -2.03 -1.84; O 126: -1.43 0.30 3.24; In 51: -3.48 -0.43 -0.99; O 137: -0.60 2.74 2.53; O 114: 0.99 3.02 -2.08; In 39: -2.73 -1.84 2.17", "about_this_form": ["The film doesn't go back once this defect is undone, so its changes include a lasting rearrangement."], "atoms": [{"line": "O 1s of atom 169", "is": "a hydroxyl's O", "neighbours_(and_how_many_O_each_metal_has)": "Ga at 1.86 Å (5 O), In at 2.24 Å (6 O); H at 0.996 Å", "from_the_defect_Å": 1.0, "in_the_perfect_film": "Ga at 1.91 Å (5 O), In at 2.07 Å (5 O), In at 2.25 Å (6 O)", "moved_from_there_Å": 0.65, "initial-state_shift_in_r²SCAN_eV": 0.65, "of_which_the_change_from_the_perfect_film_eV": 1.08, "shift_with_the_hole_eV": {"r²SCAN": 1.48, "LAK": 1.62, "HSE06": 1.46}}, {"line": "In 3d of atom 24", "is": "the most changed metal within 4 Å", "neighbours": "O at 2.05, 2.06, 2.11, 2.15 and 2.30 Å; nearest metal In at 3.30 Å", "from_the_defect_Å": 3.4, "in_the_perfect_film": "O at 2.09, 2.10, 2.16, 2.16 and 2.30 Å; nearest metal Ga at 3.01 Å", "moved_from_there_Å": 0.22, "initial-state_shift_in_r²SCAN_eV": -0.2, "of_which_the_change_from_the_perfect_film_eV": -0.36, "shift_with_the_hole_eV": {"r²SCAN": -0.12, "LAK": -0.15, "HSE06": -0.12}}], "other_atoms_within_4_Å": {"columns": "the atom (and its neighbours), its distance from the defect in Å, its initial-state shift in r²SCAN, and the change in that from the perfect film, in eV", "rows": ["O 89 (In2Zn, was In3Zn) 1.77 -0.49 -0.03", "Ga 63 (5 O) 2.38 0.21 0.16", "O 136 (In3, was In3Ga) 2.55 -0.58 -0.83", "In 15 (5 O, was 6 O) 2.58 -0.46 -0.21", "O 166 (In4) 2.60 -0.35 0.05", "In 20 (6 O, was 5 O) 2.75 0.02 0.32", "In 37 (6 O) 2.90 -0.74 -0.32", "O 82 (In3Ga, was In2Ga) 3.03 0.65 0.80", "Zn 71 (4 O) 3.25 -0.44 0.07", "O 102 (In3) 3.50 -0.72 -0.13", "O 155 (In3Ga, was In3) 3.52 0.35 0.36", "O 171 (In4) 3.52 -0.05 -0.13", "O 163 (In3Zn) 3.52 -0.37 -0.09", "O 126 (In2Ga, was In3Ga) 3.55 -0.18 -0.12", "In 51 (6 O) 3.64 -0.13 0.18", "O 137 (In3Ga, was In2Ga) 3.77 0.01 0.07", "O 114 (In3) 3.80 -0.11 0.06", "In 39 (5 O, was 6 O) 3.95 -0.17 0.17"]}, "initial-state_shifts_in_r²SCAN_of_the_cell's_104_O_other_than_a_hydroxyl's": {"mean_change_from_the_perfect_film_of_the_11_within_4_Å_eV": 0.0, "greatest_eV": {"here": 1.01, "at_the_same_sites_in_the_perfect_film": 0.9}, "number_over_+0.8_eV": {"here": 1, "at_the_same_sites_in_the_perfect_film": 1}}, "rough_addition_to_the_shifts_beside_the_defect_if_it_were_alone,_with_no_background_or_free_carriers,_as_a_point_charge_in_the_film's_calculated_static_permittivity_eV": 0.17, "mean_seconds_for_one_hole_on_16_vCPUs,_with_the_last_two_starting_from_r²SCAN's_orbitals": {"the start in PBEsol": 200, "r²SCAN": 311, "LAK": 438, "HSE06": 2267}, "run_times": ["r²SCAN ground state, with core levels and field gradients, in VASP, 2 runs (177 to 178 atoms): 793 to 850 s each on 16 vCPUs (AMD EPYC).", "single points with a core hole in r²SCAN, then LAK, then HSE06, in VASP, 2 runs (178 atoms): 3,106 to 3,329 s each on 16 vCPUs (AMD EPYC, Intel Xeon).", "LAK ground state, with core levels and field gradients, in VASP (178 atoms): 761 s on 16 vCPUs (Intel Xeon).", "HSE06 ground state, with core levels and field gradients, in VASP (178 atoms): 3,421 s on 16 vCPUs (Intel Xeon)."]}